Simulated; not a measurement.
{"material": "amorphous Mg₀.₇Si₀.₃O₀.₉₅N₀.₂₄ on GaN", "family": "amorphous insulators on GaN and silicon carbide", "design": {"channel": "GaN", "host": "Mg", "guest": "Si", "share": 0.3, "nitrogen": 0.2}, "what": "one cell of amorphous Mg₀.₇Si₀.₃O₀.₉₅N₀.₂₄", "formula": "Mg42N14O57Si18", "method": "Quenched from the melt with the learned potential PET-MAD, which also gave the vibrations, and relaxed with its cell in r²SCAN (our DFT code). The gap with vibrations is from one snapshot, so its difference from the gap at rest is noisy. A gap is at Γ. It passes over one filled level for every 20 anions, and up to as many empty ones that are spread over fewer than ten atoms. The optical permittivity is from r²SCAN in VASP.", "check_against_measurements": {"summary": "Barriers for holes were compared with 18 photoemission values from three groups, mostly of simple oxides on GaN. A change of insulator within one group's values was 0.63 eV off, against 1.03 eV for predicting no change, but among the metal oxides alone it was hardly better than predicting no change. Barriers for electrons failed the same check (1.6 eV off, no better than no change), and oxynitrides, the interface's own dipole and the other properties are unchecked.", "properties": {"barrier for holes": {"bar": "missed, with an error in a change of 0.63 eV, where 0.5 was allowed and predicting no change gives 1.03", "least_change_taken_as_resolved": "0.65 eV"}}, "failed": {"barrier for electrons": "an error in a change of 1.63 eV, against a bar of 0.50 and 1.60 for predicting no change"}}, "known_limit": "Against 12 measured cases on GaN and SiC, ten of this method's conduction edges were within about 0.8 eV, as often high as low. MgO's was about 3 eV too low, and that of an oxide of Al and Ti 1.5 eV too high. So a change in the barrier for electrons between insulators was no better than predicting none.", "caveats": ["By our own rule, a cell is partly crystallised if its cations' strongest Bragg peak is over half a perfect crystal's. Glassy ones have 0.15 to 0.4 of it, and some lie between.", "The hybrid's gaps of these glasses can miss those of real films by about 2 eV either way. Silica's is 9.9 eV against a measured 8.9 (Afanas'ev and Stesmans, 2000), and MgO's barriers on GaN are 2.3 eV for holes and 0.1 for electrons, against a measured 1.2 and 2.8 (Supardan and colleagues, 2019)."], "quench_ps": 14.7, "partly_crystallised": false, "density_g_cm3": 2.76, "optical_permittivity_zz": 2.867, "gap_ev": {"r2scan": 2.903, "hse06": 3.79, "dielectric_dependent_pbe0": 5.326, "dielectric_dependent_pbe0_with_vibrations": 5.198}, "cations": {"Mg": {"anions_around": 4.405, "median_bond_angstrom": 2.034}, "Si": {"anions_around": 4.0, "median_bond_angstrom": 1.653}}, "largest_force_left_ev_angstrom": 0.024, "structure_from_learned_potential": {"lattice_angstrom": [[11.664, 0.0, 0.0], [0.0, 11.664, 0.0], [0.0, 0.0, 11.664]], "sites_fractional": [["O", 0.152, 0.9465, 0.2334], ["O", 0.7971, 0.7787, 0.2821], ["O", 0.3906, 0.931, 0.3439], ["Mg", 0.9741, 0.8834, 0.5055], ["Mg", 0.2872, 0.71, 0.117], ["Si", 0.6864, 0.2562, 0.7887], ["O", 0.0883, 0.0239, 0.0253], ["N", 0.1484, 0.0696, 0.6557], ["Mg", 0.8955, 0.437, 0.7382], ["O", 0.6669, 0.2928, 0.9213], ["Mg", 0.2425, 0.8373, 0.3431], ["Si", 0.5864, 0.0394, 0.6656], ["O", 0.2401, 0.2217, 0.2506], ["Mg", 0.655, 0.2658, 0.5504], ["Si", 0.7826, 0.8089, 0.95], ["O", 0.4641, 0.9882, 0.7221], ["Mg", 0.6801, 0.767, 0.6679], ["Si", 0.8471, 0.65, 0.2675], ["O", 0.8884, 0.592, 0.3994], ["Mg", 0.6297, 0.0315, 0.9131], ["Mg", 0.9224, 0.5178, 0.0775], ["Mg", 0.3169, 0.067, 0.2704], ["O", 0.5881, 0.5918, 0.9245], ["Si", 0.2082, 0.3482, 0.1857], ["O", 0.8796, 0.9671, 0.3944], ["O", 0.7682, 0.9467, 0.9304], ["Mg", 0.957, 0.2515, 0.8839], ["O", 0.9713, 0.0978, 0.8119], ["O", 0.276, 0.1152, 0.4603], ["O", 0.4241, 0.7533, 0.7831], ["O", 0.8818, 0.3754, 0.1498], ["O", 0.1335, 0.5656, 0.4671], ["O", 0.7871, 0.1629, 0.5378], ["O", 0.0494, 0.8884, 0.7897], ["N", 0.2622, 0.6754, 0.2825], ["Si", 0.5061, 0.4077, 0.4497], ["O", 0.1773, 0.3005, 0.0561], ["Mg", 0.0092, 0.0166, 0.2956], ["Si", 0.9681, 0.3278, 0.2485], ["Mg", 0.9531, 0.7445, 0.788], ["Si", 0.4206, 0.8898, 0.817], ["O", 0.4427, 0.5245, 0.7412], ["Mg", 0.647, 0.5166, 0.0914], ["Mg", 0.5912, 0.6325, 0.4463], ["N", 0.9683, 0.6374, 0.1947], ["O", 0.6301, 0.9888, 0.3456], ["O", 0.5224, 0.143, 0.984], ["N", 0.7208, 0.5728, 0.2419], ["O", 0.9221, 0.8023, 0.9684], ["Mg", 0.2875, 0.0815, 0.7571], ["N", 0.5778, 0.351, 0.111], ["Mg", 0.6499, 0.7354, 0.214], ["Si", 0.0331, 0.0074, 0.7221], ["N", 0.1006, 0.6477, 0.7849], ["Mg", 0.2986, 0.5963, 0.4418], ["Mg", 0.4578, 0.0217, 0.085], ["O", 0.7421, 0.5092, 0.7637], ["O", 0.5986, 0.3261, 0.7075], ["Mg", 0.6089, 0.1492, 0.2811], ["O", 0.9662, 0.7323, 0.5787], ["O", 0.4379, 0.3501, 0.9149], ["Mg", 0.1594, 0.247, 0.399], ["O", 0.3275, 0.4166, 0.1847], ["N", 0.99, 0.184, 0.2208], ["Mg", 0.7829, 0.9358, 0.2619], ["N", 0.6436, 0.434, 0.4951], ["O", 0.6967, 0.7636, 0.0501], ["O", 0.1495, 0.9074, 0.4769], ["Mg", 0.4212, 0.1902, 0.4858], ["Mg", 0.7477, 0.297, 0.0802], ["O", 0.3099, 0.6626, 0.6018], ["O", 0.2529, 0.501, 0.8966], ["Mg", 0.1385, 0.1515, 0.1168], ["Mg", 0.1301, 0.6453, 0.6153], ["O", 0.8725, 0.1788, 0.0128], ["Si", 0.5379, 0.2841, 0.9891], ["O", 0.8988, 0.346, 0.3733], ["Mg", 0.9344, 0.207, 0.4734], ["Si", 0.1794, 0.9371, 0.0892], ["O", 0.5497, 0.1219, 0.5606], ["Mg", 0.7618, 0.4546, 0.3665], ["Mg", 0.1371, 0.2848, 0.6869], ["Mg", 0.5364, 0.7467, 0.9994], ["N", 0.4502, 0.5244, 0.3918], ["O", 0.8912, 0.9925, 0.1488], ["O", 0.5044, 0.9032, 0.928], ["O", 0.2927, 0.0217, 0.0965], ["Si", 0.4221, 0.6496, 0.6804], ["O", 0.4328, 0.6359, 0.0779], ["O", 0.4616, 0.1304, 0.2156], ["O", 0.7861, 0.5273, 0.9825], ["Mg", 0.6162, 0.4978, 0.6579], ["Mg", 0.0345, 0.716, 0.0589], ["O", 0.0646, 0.1045, 0.4325], ["Mg", 0.1772, 0.8, 0.8563], ["Mg", 0.3966, 0.5631, 0.2349], ["O", 0.053, 0.5588, 0.9887], ["N", 0.0553, 0.3896, 0.8159], ["Si", 0.876, 0.6332, 0.5352], ["Si", 0.1641, 0.0432, 0.5127], ["O", 0.751, 0.1639, 0.1976], ["Si", 0.5209, 0.8962, 0.3095], ["N", 0.1825, 0.8065, 0.0317], ["O", 0.5208, 0.2806, 0.3729], ["N", 0.6658, 0.1124, 0.7644], ["O", 0.7473, 0.6787, 0.5453], ["O", 0.4224, 0.3457, 0.5518], ["O", 0.9286, 0.9869, 0.63], ["O", 0.662, 0.9314, 0.6193], ["O", 0.5454, 0.6677, 0.6167], ["Mg", 0.255, 0.3354, 0.9116], ["Mg", 0.7419, 0.0054, 0.4834], ["Mg", 0.422, 0.5284, 0.9236], ["O", 0.8239, 0.2778, 0.7639], ["Mg", 0.4228, 0.3517, 0.7255], ["N", 0.763, 0.7265, 0.827], ["O", 0.9162, 0.5138, 0.5946], ["Si", 0.8769, 0.1309, 0.145], ["O", 0.5586, 0.7709, 0.3555], ["O", 0.535, 0.885, 0.1685], ["N", 0.0975, 0.3973, 0.2693], ["O", 0.0724, 0.304, 0.5346], ["O", 0.2874, 0.2493, 0.7641], ["Mg", 0.8323, 0.1096, 0.6973], ["Mg", 0.9369, 0.9846, 0.9639], ["O", 0.2907, 0.9295, 0.8314], ["Si", 0.7214, 0.5895, 0.8746], ["Mg", 0.4477, 0.3006, 0.2171], ["Mg", 0.106, 0.5902, 0.2939], ["Mg", 0.0171, 0.4478, 0.4719], ["Si", 0.1142, 0.5255, 0.8666]]}, "structure_after_r2scan": {"lattice_angstrom": [[11.473, -0.065, -0.013], [-0.065, 11.568, 0.035], [-0.013, 0.035, 11.943]], "sites_fractional": [["O", 0.152, 0.9468, 0.2307], ["O", 0.785, 0.7736, 0.2826], ["O", 0.389, 0.9342, 0.344], ["Mg", 0.973, 0.8828, 0.5032], ["Mg", 0.3108, 0.7222, 0.1313], ["Si", 0.6856, 0.2556, 0.7885], ["O", 0.0911, 0.0213, 0.0257], ["N", 0.1499, 0.0655, 0.6482], ["Mg", 0.8978, 0.4402, 0.7372], ["O", 0.6671, 0.2904, 0.9182], ["Mg", 0.2396, 0.8397, 0.3442], ["Si", 0.5868, 0.0369, 0.6659], ["O", 0.2435, 0.2248, 0.2502], ["Mg", 0.6583, 0.2659, 0.5558], ["Si", 0.7865, 0.8081, 0.9536], ["O", 0.4629, 0.9823, 0.7196], ["Mg", 0.6849, 0.7676, 0.6728], ["Si", 0.8403, 0.6472, 0.2667], ["O", 0.8812, 0.5892, 0.3989], ["Mg", 0.6322, 0.0309, 0.913], ["Mg", 0.9141, 0.5228, 0.0788], ["Mg", 0.3157, 0.0684, 0.2694], ["O", 0.5768, 0.5931, 0.9172], ["Si", 0.2112, 0.3519, 0.1865], ["O", 0.8778, 0.965, 0.3934], ["O", 0.7723, 0.9461, 0.929], ["Mg", 0.9558, 0.2513, 0.8813], ["O", 0.977, 0.1011, 0.8037], ["O", 0.2775, 0.1161, 0.456], ["O", 0.4127, 0.7485, 0.7841], ["O", 0.8858, 0.375, 0.1462], ["O", 0.1302, 0.5662, 0.4671], ["O", 0.7897, 0.162, 0.5406], ["O", 0.05, 0.889, 0.7922], ["N", 0.2645, 0.6779, 0.2865], ["Si", 0.5071, 0.4076, 0.4535], ["O", 0.1827, 0.3044, 0.059], ["Mg", 0.0073, 0.0176, 0.2933], ["Si", 0.9685, 0.3266, 0.2458], ["Mg", 0.9526, 0.7433, 0.8001], ["Si", 0.4195, 0.8867, 0.8166], ["O", 0.436, 0.5197, 0.7299], ["Mg", 0.6278, 0.5217, 0.0946], ["Mg", 0.5898, 0.6409, 0.4545], ["N", 0.9659, 0.639, 0.1972], ["O", 0.6303, 0.9941, 0.3523], ["O", 0.5218, 0.139, 0.9832], ["N", 0.7165, 0.5646, 0.2389], ["O", 0.9284, 0.801, 0.9709], ["Mg", 0.2895, 0.0789, 0.7503], ["N", 0.5717, 0.3513, 0.1021], ["Mg", 0.632, 0.7277, 0.2109], ["Si", 0.0346, 0.0045, 0.7183], ["N", 0.0984, 0.6463, 0.7841], ["Mg", 0.2959, 0.6015, 0.4457], ["Mg", 0.4633, 0.0273, 0.0934], ["O", 0.7406, 0.5094, 0.7676], ["O", 0.5976, 0.3252, 0.7076], ["Mg", 0.6137, 0.1538, 0.2829], ["O", 0.9692, 0.7299, 0.5701], ["O", 0.4361, 0.3429, 0.9058], ["Mg", 0.1641, 0.2519, 0.3988], ["O", 0.3311, 0.4246, 0.1896], ["N", 0.9904, 0.1829, 0.2163], ["Mg", 0.7783, 0.9313, 0.2636], ["N", 0.6466, 0.4335, 0.4996], ["O", 0.7003, 0.7624, 0.0514], ["O", 0.148, 0.9075, 0.4726], ["Mg", 0.4272, 0.1851, 0.4775], ["Mg", 0.7459, 0.3065, 0.0766], ["O", 0.3055, 0.6672, 0.6004], ["O", 0.2529, 0.5031, 0.8995], ["Mg", 0.14, 0.1524, 0.1159], ["Mg", 0.125, 0.6467, 0.6149], ["O", 0.8776, 0.1728, 0.0088], ["Si", 0.5356, 0.2814, 0.9847], ["O", 0.8969, 0.3418, 0.3678], ["Mg", 0.9352, 0.2068, 0.4723], ["Si", 0.1838, 0.9364, 0.0901], ["O", 0.5505, 0.1201, 0.563], ["Mg", 0.7563, 0.4514, 0.3649], ["Mg", 0.132, 0.2815, 0.6852], ["Mg", 0.5436, 0.7451, 0.9944], ["N", 0.4495, 0.5283, 0.4055], ["O", 0.8859, 0.9913, 0.1511], ["O", 0.5093, 0.8967, 0.9215], ["O", 0.2963, 0.0254, 0.0992], ["Si", 0.4174, 0.6507, 0.6787], ["O", 0.4746, 0.6516, 0.118], ["O", 0.4644, 0.1328, 0.2201], ["O", 0.7734, 0.523, 0.9858], ["Mg", 0.6185, 0.4987, 0.6565], ["Mg", 0.0419, 0.7144, 0.0646], ["O", 0.0647, 0.1063, 0.4286], ["Mg", 0.1788, 0.7992, 0.8612], ["Mg", 0.4022, 0.5662, 0.2515], ["O", 0.0462, 0.5593, 0.9855], ["N", 0.0574, 0.3884, 0.8169], ["Si", 0.8747, 0.6314, 0.5312], ["Si", 0.1643, 0.0436, 0.508], ["O", 0.7484, 0.1702, 0.1886], ["Si", 0.5217, 0.9007, 0.3129], ["N", 0.1957, 0.8037, 0.0362], ["O", 0.5241, 0.2862, 0.3696], ["N", 0.6646, 0.1109, 0.7641], ["O", 0.7463, 0.6805, 0.5483], ["O", 0.4221, 0.3374, 0.5483], ["O", 0.9271, 0.981, 0.6303], ["O", 0.6654, 0.9306, 0.6213], ["O", 0.5447, 0.6727, 0.6224], ["Mg", 0.2472, 0.3338, 0.9074], ["Mg", 0.7425, 0.0043, 0.485], ["Mg", 0.4225, 0.5149, 0.8972], ["O", 0.8244, 0.2788, 0.7621], ["Mg", 0.4202, 0.3432, 0.7158], ["N", 0.7626, 0.7253, 0.8337], ["O", 0.9132, 0.5112, 0.5919], ["Si", 0.8753, 0.1307, 0.1406], ["O", 0.554, 0.7732, 0.3576], ["O", 0.5418, 0.8955, 0.1757], ["N", 0.0994, 0.3976, 0.2699], ["O", 0.0723, 0.3043, 0.5337], ["O", 0.2821, 0.2472, 0.7619], ["Mg", 0.8335, 0.1082, 0.6959], ["Mg", 0.9396, 0.9888, 0.9609], ["O", 0.2905, 0.9319, 0.8349], ["Si", 0.7162, 0.587, 0.877], ["Mg", 0.4484, 0.3019, 0.2147], ["Mg", 0.1059, 0.5908, 0.2951], ["Mg", 0.013, 0.4469, 0.4695], ["Si", 0.1122, 0.5264, 0.8677]]}, "run_times": ["r²SCAN and HSE06 on the channel's crystal in our DFT code (4 atoms): 11 s on 16 vCPUs (Intel Xeon).", "melt, quench and vibrations of the glass with PET-MAD, 6 runs (131 atoms): 1,173 to 3,138 s each on 4 vCPUs (AMD EPYC, Intel Xeon).", "r²SCAN relaxation of the glass in our DFT code, 6 runs (131 atoms): 105 to 505 s each on 16 vCPUs (AMD EPYC, Intel Xeon).", "levels of the glass in our DFT code, once with HSE06 and twice with dielectric-dependent PBE0, 6 runs (131 atoms): 278 to 562 s each on 16 vCPUs (AMD EPYC, Intel Xeon).", "melt and quench of the insulator on the channel with PET-MAD, 10 runs (314 atoms): 866 to 1,285 s each on 16 vCPUs (AMD EPYC, Intel Xeon).", "r²SCAN relaxation of the stack in our DFT code, 10 runs (404 atoms): 358 to 999 s each on 16 vCPUs (AMD EPYC, Intel Xeon)."]}